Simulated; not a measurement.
{"formula": "Ba2Ir4In13", "space_group": "Cmc2_1", "property": "Mössbauer parameters", "of": {"nucleus": "193Ir"}, "method": {"name": "r²SCAN", "program": "dft", "known_error": "These runs use's own PAW data, which differ from the ground state's."}, "notes": ["Spin–orbit coupling is left out, which can move the gradients at and beside Ir and In. In our tests it moved some heavy elements' by next to nothing, and Bi's in Bi₂Se₃ by over half.", "Where the asymmetry is near 1, the signs and Vzz's axis say little."], "caution": "Some of these results are doubtful; see the notes after them.", "structure": {"cell": {"a": 4.516, "b": 29.176, "c": 13.753}, "sites": [["Ba", "4a", 0, 0.0399, 0], ["Ba", "4a", 0, 0.2475, 0.3231], ["Ir", "4a", 0, 0.0818, 0.6923], ["Ir", "4a", 0, 0.0883, 0.3126], ["Ir", "4a", 0, 0.1849, 0.6289], ["Ir", "4a", 0, 0.1907, 1.0006], ["In", "4a", 0, 0.0027, 0.2536], ["In", "4a", 0, 0.1145, 0.5001], ["In", "4a", 0, 0.1464, 0.1644], ["In", "4a", 0, 0.1561, 0.8211], ["In", "4a", 0, 0.2749, 0.6046], ["In", "4a", 0, 0.2844, 0.0183], ["In", "4a", 0, 0.3494, 0.836], ["In", "4a", 0, 0.3598, 0.1665], ["In", "4a", 0, 0.3624, 0.4857], ["In", "4a", 0, 0.4286, 0.6797], ["In", "4a", 0, 0.4316, 0.3223], ["In", "4a", 0, 0.4549, 0.8969], ["In", "4a", 0, 0.4627, 0.1079]], "relaxed_in": "r²SCAN", "starting_structure": "a measured one from the Crystallography Open Database"}, "values": {"sites": {"Ir1": {"isomer_shift_mm_per_s": -1.07, "quadrupole_splitting_mm_per_s": 0.83, "Vzz_1e21_V_per_m2": 4.75, "asymmetry": 0.9, "Vzz_axis": "along a"}, "Ir2": {"isomer_shift_mm_per_s": -0.84, "quadrupole_splitting_mm_per_s": -0.71, "Vzz_1e21_V_per_m2": -4.17, "asymmetry": 0.84, "Vzz_axis": "along a"}, "Ir3": {"isomer_shift_mm_per_s": -0.56, "quadrupole_splitting_mm_per_s": -1.51, "Vzz_1e21_V_per_m2": -9.76, "asymmetry": 0.07, "Vzz_axis": "along b (towards a neighbouring In)"}, "Ir4": {"isomer_shift_mm_per_s": -0.47, "quadrupole_splitting_mm_per_s": -1.02, "Vzz_1e21_V_per_m2": -6.44, "asymmetry": 0.43, "Vzz_axis": "at 42° to its shortest bond (to In)"}}, "mean_isomer_shift_mm_per_s": -0.73}, "ground_state": {"method": "r²SCAN", "program": "dft", "energy_above_hull_meV_per_atom": 0, "magnetic_order": "none"}, "notes_on_the_results": {"notes": ["The parameters are for atoms at rest. Velocities are for the γ ray of 73 keV. The splitting has the sign of eQVzz, for the ground level's tabulated quadrupole moment Q of +751 mb (Stone, IAEA, INDC(NDS)-0833, 2021). A site's number counts its element's sites in the structure's order.", "At Ir1, a coarser mesh of k-points changes the quadrupole splitting by 0.04 mm/s.", "At Ir2, a coarser mesh of k-points changes the quadrupole splitting by 0.05 mm/s.", "At Ir3, a coarser mesh of k-points changes the quadrupole splitting by 0.15 mm/s.", "At Ir4, a coarser mesh of k-points changes the quadrupole splitting by 0.12 mm/s.", "By Löwdin's projections in the DFT code, Ir1's d orbitals hold 8.22 electrons, and dxy + dx²−y² − (dxz + dyz)/2 − dz² is +0.03, with z along the axis of Vzz; Ir3's d orbitals hold 8.25 electrons, and dxy + dx²−y² − (dxz + dyz)/2 − dz² is 0.00, with z along the axis of Vzz; Ir4's d orbitals hold 8.23 electrons, and dxy + dx²−y² − (dxz + dyz)/2 − dz² is −0.03, with z along the axis of Vzz. These counts move charge from anions to cations, so they compare only between sites with like neighbours, and to about 0.03 electron. A positive imbalance makes Vzz more positive, but uneven p orbitals, which aren't counted, often outweigh it.", "The isomer shift is against Ir metal, from the density at the nucleus by a straight line that is fitted to the measured shifts of 7 sites. So few sites make the known error itself unsure, and five of them are complex ions, which we calculated in salts of our own choice."]}, "run_times": {"this_property": ["r²SCAN single point with electric field gradients (38 atoms, 144 k-points): 4.1 min on 16 vCPUs (Intel Xeon).", "r²SCAN single point with electric field gradients on a coarser k-mesh as a check (38 atoms, 81 k-points): 3.8 min on 4 vCPUs (Intel Xeon).", "r²SCAN single point (38 atoms, 144 k-points): 3.6 min on 16 vCPUs (AMD EPYC).", "Together these used 2.3 vCPU-hours."]}}